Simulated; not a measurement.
{"formula": "Ti3FeIr2Ga2Al", "space_group": "Amm2", "property": "magnetic moments under pressure", "method": {"name": "r²SCAN, from cells of slightly less and more volume with the shape and atoms relaxed, at 0 K", "program": "dft", "known_error": "In our tests of r²SCAN on three strongly magnetic metals, the net moment's fall with pressure was within 12% of the measured one in two of them, but three times too small in YFe₂, and in 29 crystals whose d ln m/d ln V was 1 or more, another meta-GGA found no magnetic order in half, and typically differed by a factor of two in the rest."}, "notes": ["The values leave out spin–orbit coupling.", "The remaining notes are on the crystal's structure and ground state.", "r²SCAN puts the magnetic metals Cr, Fe and Co too low in energy beside many of their compounds, so one that has been made can seem unstable, most of all where that element is among its competing phases.", "r²SCAN can give a metal moments that are too large, or that the real one lacks, and can choose the wrong order."], "caution": "The crystal's structure or ground state is in some doubt; see the notes after the results.", "values": {"log_moment_slope_with_log_volume": 1.91, "hydrostatic_bulk_modulus_GPa": 175}, "structure": {"cell": {"a": 5.915, "b": 12.479, "c": 7.172}, "sites": [["Ti", "4c", 0.2495, 0, 0.4441], ["Ti", "8f", 0.25, 0.189, 0.0025], ["Fe", "4c", 0.284, 0, 0.8154], ["Ir", "4d", 0, 0.1645, 0.3125], ["Ir", "4e", 0.5, 0.1647, 0.3127], ["Ga", "4d", 0, 0.1377, 0.6798], ["Ga", "4e", 0.5, 0.1456, 0.6709], ["Al", "2a", 0, 0, 0.0893], ["Al", "2b", 0.5, 0, 0.1058]], "relaxed_in": "r²SCAN", "starting_structure": "a calculated one from the Open Quantum Materials Database"}, "ground_state": {"method": "r²SCAN", "program": "dft", "energy_above_hull_meV_per_atom": 47, "magnetic_order": "ferromagnetic", "kind_of_order_is_decided_in_this_method": false}, "notes_on_the_results": {"notes": ["With 2% less and more volume (steps of 0.02 in ln V), and the shape and atoms relaxed, in the same magnetic order, the pressure changes by +3.65 and −3.34 GPa, which is a bulk modulus of 175 GPa. Each 1% of volume changes a by 0.43%, b by 0.29% and c by 0.28%.", "The integral of the spin density's size, which is 0.32 μB per atom, changes by −3.86% when squeezed and by +3.80% when stretched, so d ln m/d ln V is 1.91. The net moment changes by −0.024 and +0.020 μB per formula unit.", "The remaining notes are on the crystal's structure and ground state.", "The crystal's relaxation began in space group Amm2 with 9 atoms in the primitive cell, and didn't keep that symmetry.", "The magnetic order is undecided, since an order that lay near or below parallel spins in rougher runs has no final run on this structure."]}, "run_times": {"this_property": ["r²SCAN relaxation in a fixed cell, 6 runs (36 atoms, 180 k-points, spin-polarised): from 2.0 min (2 steps) to 8.3 min (3 steps) on 16 vCPUs, summing to 30 min."]}}